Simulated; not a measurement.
{"title": "On GaF₃(01-12) at its fivefold site, Ga(NMe₂)₃ hands one NMe₂ to one Ga atom, and leaves with one of the surface's halogen atoms", "sort": "barrier of a ligand exchange", "process": "A model of a step in thermal atomic layer etching. Materials and reagents are varied systematically, so this pair needn't be a known or workable etch.", "equation": "F* + Ga(NMe₂)₃ → NMe₂* + GaF(NMe₂)₂", "notation": "A star marks what is bound to the surface. Each gas is the one written molecule, though some would condense or form dimers, as those of Al and Ga do strongly. NMe₂ is dimethylamide.", "surface": "GaF₃(01-12) at its fivefold site. The reacting atom is one of the top Ga atoms, chosen for its low coordination. It starts with 5 F as neighbours, of which no F is terminal. Only paths that hand the ligand to that atom were searched.", "series": [{"series": "On fluorides and fluorinated surfaces, Ga(NMe₂)₃ hands one NMe₂ to a metal atom, and leaves with one of the surface's halogen atoms", "what_changes": "the surface", "here": "GaF₃(01-12) at its fivefold site"}, {"series": "On surfaces of GaF₃, Ga(NMe₂)₃ hands one NMe₂ to a metal atom, and leaves with one of the surface's halogen atoms", "what_changes": "the face or the site", "here": "GaF₃(01-12) at its fivefold site"}, {"series": "On the fivefold site of the (01-12) face of a trifluoride of corner-sharing octahedra, Ga(NMe₂)₃ hands one NMe₂ to a metal atom, and leaves with one of the surface's halogen atoms", "what_changes": "the compound", "here": "GaF₃"}, {"series": "On GaF₃(01-12) at its fivefold site, a reagent hands one NMe₂ to one Ga atom, and leaves with one of the surface's halogen atoms", "what_changes": "the reagent", "here": "Ga(NMe₂)₃"}, {"series": "On GaF₃(01-12) at its fivefold site, M(NMe₂)₃ hands one NMe₂ to one Ga atom, and leaves with one of the surface's halogen atoms", "what_changes": "the central atom M", "here": "Ga"}, {"series": "On GaF₃(01-12) at its fivefold site, GaL₃ hands one L to one Ga atom, and leaves with one of the surface's halogen atoms", "what_changes": "the ligand L", "here": "NMe₂"}], "method": {"slab": "The slab was cut from the crystal, at r²SCAN+rVV10's lattice, as a stoichiometric and nonpolar one whose ending the learned potential PET-MAD chose. Both its sides were relaxed in r²SCAN+rVV10 before its lowest atoms were held. For this record DFT relaxed all but the 56 held atoms of the slab's 192 (Ga₄₈F₁₄₄), in a periodic cell of 14.21 by 14.21 Å at 86° (2.01 nm²) that is 27.5 Å high.", "dft": "Plane-wave PAW DFT, with a cutoff of 570 eV (around which the plane waves fade out), the Γ point alone, Gaussian smearing of 0.02 eV and a dipole correction. Each gas is one molecule in a box, at the same cutoff. Structures were converged on r²SCAN+rVV10's own forces, to 0.03 eV/Å unless a doubt says otherwise, by our optimiser, in which a learned potential only chooses the next point. Each energy is then a single point with a search for lower electronic states, magnetic ones included. The values in HSE06-D3(BJ), rev-vdW-DF2 and RPBE are such single points on r²SCAN+rVV10's structures, and not those methods' own minima or saddles. RPBE has no dispersion term, so can put a state that dispersion binds, as it does a large adsorbed molecule, far too high.", "search": "Paths were searched with the potential PET-MAD (PET-MAD-S 1.6, learned from r²SCAN without spin), with D3(BJ) added. From 48 choices of reacting atoms it relaxed 208 poses with the bonds half made, tried to climb from 44 of them to saddles, and drove the bonds from 20 other starts, and found 25 paths, repeats included. The choices were of these sorts: Ga goes to a terminal F that isn't bonded to that Ga atom; Ga goes to a bridging F of the same Ga atom; Ga goes to a bridging F that isn't bonded to that Ga atom. 3 of the lowest paths were then tried in the DFT run that was kept. The record gives one that runs downhill from the gas if there is one, and otherwise the lowest, preferring those without side reactions. Each saddle has a negative curvature in DFT, and was followed down on both sides. A lower path, or another reaction altogether, may exist. Any barrier between the gas and the path's start wasn't searched for in DFT. Where a path's products lie above its saddle, it was ranked mostly by their energy in the potential.", "zero_point_terms": "They are harmonic, from the vibrations of 20 atoms at and around the reacting bonds, with all the others held. None is given for a value whose free molecule isn't wholly among those atoms.", "warnings": "The optimiser's points go through the program's interface for dynamics, which can warn of a trajectory's energy whenever the search jumps to an unrelated structure. A real change of electronic state at a given structure shows against its single point, and is then listed as a doubt."}, "known_errors": ["This sort missed our check against the temperatures at which chlorosilanes begin to exchange Cl for F on fluoride powders, which tests only an order. Over 14 cases, the path's highest point over the free reagent in r²SCAN+rVV10 put 16 of 22 like pairs (73%) in the measured order, where the mark was 75% and chance gives 50%. No other reagent or sort of surface was tested. Si(CH₃)₄, which doesn't react, lay above SiCl₄ on 5 of the 5 fluorides that have both values, where the mark was 5 of 6. No single step's measured barrier was found.", "A search with twice the effort and another seed led DFT to a highest saddle or a product over 0.1 eV lower in 8 of 28 repeated cases (by up to 1.19 eV), and to another sort of outcome in 3. On bare oxides alone, it found a lower one in 4 of 7. A finer k-mesh changed 14 cases' energies by 0.003 eV on average (0.4% of their mean size), and by at most 0.01.", "Molecules and crystals passed our check of the changes between like cases, against measured or tabulated enthalpies, which include the vibrations that these energies lack. r²SCAN+rVV10's mean errors, with their shares of the enthalpies' mean size, were 0.17 eV (5%) for 19 sublimations of halides, 0.10 eV (9%) for 13 gaseous dimers and adducts, 0.31 eV (33%) for 9 gas reactions that each exchange two to four F for Cl (half of it from InF₃ alone) and 0.33 eV (35%) for 4 reactions that form gaseous acetylacetonates. In the first two groups its values mostly lie above the enthalpies. On r²SCAN+rVV10's structures the four shares were 4, 8, 50 and 52% in HSE06-D3(BJ); 11, 10, 39 and 46% in rev-vdW-DF2; 43, 42, 41 and 53% in RPBE; 4, 5, 35 and 24% in ωB97M-V.", "Energies are electronic ones, extrapolated to no smearing, with no zero-point, thermal or entropy terms and no spin–orbit coupling. They hold for this slab and coverage, and the slab's size wasn't varied for this case.", "No deeper bound state was searched for in this case."], "doubts": ["Some of these results are doubtful; see the notes after them."], "reacting_bonds": {"site_and_mechanism": "Ga goes to a terminal F that isn't bonded to that Ga atom", "bonds_to_form": ["N194–Ga44", "Ga193–F183"], "bonds_to_break": ["Ga193–N194"]}, "outcome": "One saddle was found on the path. The step's largest rise is from the path's start to the products apart.", "values": [{"quantity": "barrier", "definition": "The energy of the saddle less that of the path's start.", "eV": {"r²SCAN+rVV10": 1.34, "HSE06-D3(BJ)": 1.29, "rev-vdW-DF2": 1.11, "RPBE": 0.73}, "agreement": "The slab's 3 methods with dispersion span 0.23 eV, or 17% of r²SCAN+rVV10's value.", "zero_point_term_to_add_eV": {"r²SCAN+rVV10": -0.07}}, {"quantity": "saddle's energy from the gas", "definition": "The energy of the saddle less that of the reactants apart. It's negative where the saddle lies below the gas's level.", "eV": {"r²SCAN+rVV10": -2.3, "HSE06-D3(BJ)": -1.86, "rev-vdW-DF2": -1.77, "RPBE": 0.41}, "agreement": "The slab's 3 methods with dispersion agree on the sign, and span 0.53 eV, or 23% of r²SCAN+rVV10's value. RPBE, without dispersion, has the opposite sign to r²SCAN+rVV10."}, {"quantity": "reverse barrier", "definition": "The energy of the saddle less that of the path's end.", "eV": {"r²SCAN+rVV10": 0.67, "HSE06-D3(BJ)": 0.65, "rev-vdW-DF2": 0.58, "RPBE": 0.54}, "agreement": "The slab's 3 methods with dispersion span 0.09 eV, or 13% of r²SCAN+rVV10's value.", "zero_point_term_to_add_eV": {"r²SCAN+rVV10": 0.0}}, {"quantity": "largest rise, with further reactions", "definition": "Each method's own largest rise from one state to a later one, between the reactants and the products, among the states that it calculated. In r²SCAN+rVV10 it's from the path's start to the products apart. It isn't that of the equation as written, since other bonds have changed too (in the surface after the step, Ga45–H197 formed, and C195–H197 parted).", "eV": {"r²SCAN+rVV10": 3.17, "HSE06-D3(BJ)": 2.79, "rev-vdW-DF2": 2.38, "RPBE": 0.73}, "agreement": "The slab's 3 methods with dispersion span 0.79 eV, or 25% of r²SCAN+rVV10's value."}, {"quantity": "adsorption energy", "definition": "The energy of the path's start less that of the reactants apart. It's negative where the gas binds. That state is a chemically bound adduct, with Ga193–F182 formed. Only places near the reacting sites were searched.", "eV": {"r²SCAN+rVV10": -3.64, "HSE06-D3(BJ)": -3.15, "rev-vdW-DF2": -2.88, "RPBE": -0.32}, "agreement": "The slab's 3 methods with dispersion agree on the sign, and span 0.76 eV, or 21% of r²SCAN+rVV10's value. RPBE, without dispersion, has the same sign as r²SCAN+rVV10."}, {"quantity": "reaction energy, with further reactions", "definition": "The energy of the products apart less that of the reactants apart. It's negative where the step releases energy. The surface after was relaxed from this path's end, and may not be in its lowest form. It isn't that of the equation as written, since other bonds have changed too (in the surface after the step, Ga45–H197 formed, and C195–H197 parted).", "eV": {"r²SCAN+rVV10": -0.47, "HSE06-D3(BJ)": -0.36, "rev-vdW-DF2": -0.5, "RPBE": -0.02}, "agreement": "The slab's 3 methods with dispersion agree on the sign, and span 0.14 eV, or 30% of r²SCAN+rVV10's value."}, {"quantity": "reaction energy before anything leaves", "definition": "The energy of the path's end less that of the reactants apart.", "eV": {"r²SCAN+rVV10": -2.97, "HSE06-D3(BJ)": -2.51, "rev-vdW-DF2": -2.36, "RPBE": -0.13}, "agreement": "The slab's 3 methods with dispersion agree on the sign, and span 0.61 eV, or 21% of r²SCAN+rVV10's value. RPBE, without dispersion, has the same sign as r²SCAN+rVV10."}, {"quantity": "desorption energy of what leaves, with further reactions", "definition": "The energy of the products apart less that of the path's end. It includes the surface's relaxation afterwards, and no barrier to it was searched for. It isn't that of the equation as written, since other bonds have changed too (in the surface after the step, Ga45–H197 formed, and C195–H197 parted).", "eV": {"r²SCAN+rVV10": 2.5, "HSE06-D3(BJ)": 2.15, "rev-vdW-DF2": 1.85, "RPBE": 0.1}, "agreement": "The slab's 3 methods with dispersion agree on the sign, and span 0.65 eV, or 26% of r²SCAN+rVV10's value. RPBE, without dispersion, has the same sign as r²SCAN+rVV10."}, {"quantity": "reaction energy once the surface has settled", "definition": "The same equation's energy, with the surface after in the lowest form that a separate search found for the ligand on that atom. It was relaxed by DFT, at a cutoff of 570 eV throughout, and no path to it was calculated. This record's doubts don't cover that form.", "eV": {"r²SCAN+rVV10": -0.54, "rev-vdW-DF2": -0.54, "RPBE": 0.02, "HSE06-D3(BJ)": -0.44, "ωB97M-V": -0.55}, "agreement": "The slab's 4 methods with dispersion agree on the sign, and span 0.11 eV, or 20% of r²SCAN+rVV10's value."}], "notes": ["The bond Ga193–F183 is already made at the path's start, so the reagent is chemically bound there, and any barrier to that bond's forming is unknown.", "The first search's path had its top at -2.30 eV from the reactants apart in r²SCAN+rVV10, and a saddle at which none of the step's bonds was clearly changing. So the search was repeated from another seed. That gave a path whose saddles and end reach -2.30 eV, and whose reaction energy is -0.47 eV. It may have had no saddle, or a higher start. It was less sound or not clearly better, so this record gives the first. The first's reaction energy is -0.47 eV.", "No rate is given, since the barrier or the vibrations that were calculated don't support one."], "states": {"about": "All of these are r²SCAN+rVV10's, unless a key names another method. An atom's number is its place in the cell, and a bonded neighbour is any atom within about 1.3 times the sum of the covalent radii, which at a saddle can be a mere contact. Energies count from the surface before the step, with any arriving gas far away. An imaginary wavenumber is from DFT's curvature along a direction that the optimiser's model gave, so its size is a lower limit. A slab's gap and edges are those of the whole thin slab at its k-points, surface states and underside included, so they aren't the material's own. Where a molecule has no bound empty level, its LUMO is a state of its box. The dipole is the whole cell's, and is positive where its positive end is on top.", "in_order": [{"state": "the surface before the step", "is": "a minimum", "bonded_neighbours_Å": {"Ga44": "F173 1.83, F96 1.84, F172 1.84, F171 1.85, F175 1.85", "F183": "Ga45 1.74"}, "bader_charges_e": {"Ga44": 2.23, "F183": -0.72}, "gap_eV": {"r²SCAN+rVV10": 4.49, "HSE06-D3(BJ)": 6.03}, "band_edges_from_the_vacuum_eV": {"r²SCAN+rVV10": {"highest_filled": -10.25, "lowest_empty": -5.76}, "HSE06-D3(BJ)": {"highest_filled": -11.43, "lowest_empty": -5.4}}, "dipole_e_Å": 0.0}, {"state": "the arriving gas", "is": "a molecule of GaC₆H₁₈N₃", "lengths_Å": {"Ga193–N194": 1.81}, "bonded_neighbours_Å": {"Ga193": "N194 1.81, N203 1.81, N212 1.81", "N194": "C196 1.44, C195 1.44, Ga193 1.81"}, "bader_charges_e": {"Ga193": 1.65, "N194": -1.27}, "homo_lumo_gap_eV": {"r²SCAN+rVV10": 4.29, "HSE06-D3(BJ)": 4.8}}, {"state": "the path's start", "is": "a minimum", "energy_eV": -3.64, "lengths_Å": {"N194–Ga44": 1.98, "Ga193–F183": 2.14, "Ga193–N194": 2.03}, "bonded_neighbours_Å": {"Ga44": "F96 1.90, F172 1.91, F175 1.94, F171 1.94, F173 1.95, N194 1.98", "F183": "Ga45 1.85, Ga193 2.14", "Ga193": "N203 1.84, N194 2.03, N212 2.05, F182 2.13, F183 2.14", "N194": "C196 1.50, C195 1.50, Ga44 1.98, Ga193 2.03"}, "bader_charges_e": {"Ga44": 2.13, "F183": -0.77, "Ga193": 1.82, "N194": -1.21, "sum over the atoms from the gas": 0.5}, "gap_eV": {"r²SCAN+rVV10": 0.78, "HSE06-D3(BJ)": 1.84}, "dipole_e_Å": 1.44, "other_bonds_since_the_reactants": "Ga34–N212 and F182–Ga193 formed"}, {"state": "the saddle", "is": "a saddle", "energy_eV": -2.3, "lengths_Å": {"N194–Ga44": 1.9, "Ga193–F183": 1.86, "Ga193–N194": 3.45}, "angles_deg": {"Ga193–N194–Ga44": 117, "N194–Ga193–F183": 61}, "imaginary_wavenumber_per_cm": 46, "bonded_neighbours_Å": {"Ga44": "N194 1.90, F96 1.92, F171 1.93, F172 1.94, F175 1.99, F173 2.05", "F183": "Ga193 1.86, Ga45 1.91", "Ga193": "N203 1.78, N212 1.92, F183 1.86", "N194": "C196 1.47, C195 1.47, Ga44 1.90"}, "bader_charges_e": {"Ga44": 2.08, "F183": -0.74, "Ga193": 1.75, "N194": -1.19}, "gap_eV": {"r²SCAN+rVV10": 1.21, "HSE06-D3(BJ)": 2.21}, "dipole_e_Å": 1.87, "other_bonds_since_the_reactants": "Ga34–N212 formed"}, {"state": "the path's end", "is": "a minimum", "energy_eV": -2.97, "lengths_Å": {"N194–Ga44": 1.87, "Ga193–F183": 1.95, "Ga193–N194": 4.7}, "bonded_neighbours_Å": {"Ga44": "N194 1.87, F96 1.94, F171 1.94, F172 1.95, F175 2.01, F173 2.03", "F183": "Ga45 1.89, Ga193 1.95", "Ga193": "N203 1.80, N212 1.93, F183 1.95, F181 2.00", "N194": "C195 1.46, C196 1.46, Ga44 1.87"}, "bader_charges_e": {"Ga44": 2.08, "F183": -0.75, "Ga193": 1.84, "N194": -1.2}, "gap_eV": {"r²SCAN+rVV10": 0.58, "HSE06-D3(BJ)": 1.62}, "dipole_e_Å": 1.54, "other_bonds_since_the_reactants": "Ga34–N212 and F181–Ga193 formed"}, {"state": "the surface after the step", "is": "a minimum", "lengths_Å": {"N194–Ga44": 2.05}, "bonded_neighbours_Å": {"Ga44": "F96 1.88, F171 1.89, F175 1.89, F172 1.89, F173 1.95, N194 2.05", "N194": "C195 1.27, C196 1.47, Ga44 2.05"}, "bader_charges_e": {"Ga44": 2.17, "N194": -1.32}, "gap_eV": {"r²SCAN+rVV10": 4.15, "HSE06-D3(BJ)": 5.21}, "band_edges_from_the_vacuum_eV": {"r²SCAN+rVV10": {"highest_filled": -8.89, "lowest_empty": -4.74}, "HSE06-D3(BJ)": {"highest_filled": -9.56, "lowest_empty": -4.36}}, "dipole_e_Å": 1.12, "other_bonds_since_the_reactants": "Ga45–H197 formed, and C195–H197 parted"}, {"state": "the leaving gas", "is": "a molecule of GaC₄H₁₂N₂F", "lengths_Å": {"Ga193–F183": 1.76}, "bonded_neighbours_Å": {"F183": "Ga193 1.76", "Ga193": "F183 1.76, N212 1.79, N203 1.79"}, "bader_charges_e": {"F183": -0.75, "Ga193": 1.75}, "homo_lumo_gap_eV": {"r²SCAN+rVV10": 4.15, "HSE06-D3(BJ)": 4.95}}]}, "structures": {"about": "Positions in Å of the reacting groups and the atoms that hold them, with the vacuum along +z. The minima and saddles are r²SCAN+rVV10's. The slab is periodic in its plane, so two bonded atoms may be printed a cell apart.", "the path's start": "Ga34 4.50 4.17 15.10; Ga44 1.20 7.74 15.03; Ga45 1.04 4.16 15.12; F96 -0.63 7.29 15.22; F171 3.00 8.29 14.55; F172 0.77 9.58 15.26; F173 0.75 8.06 13.16; F175 1.42 5.89 14.49; F181 3.76 0.91 16.73; F182 4.39 7.50 16.84; F183 1.42 4.71 16.84; Ga193 2.96 6.06 17.46; N194 1.60 7.49 16.95; C195 0.36 7.17 17.72; C196 2.08 8.77 17.56; H197 -0.10 6.24 17.38; H198 -0.36 7.98 17.60; H199 0.62 7.08 18.77; H200 2.43 8.56 18.58; H201 1.26 9.48 17.61; H202 2.89 9.20 16.99; N203 2.94 6.14 19.31; C204 2.06 5.33 20.12; C205 3.86 6.93 20.09; H206 1.39 4.74 19.50; H207 1.45 5.95 20.79; H208 2.62 4.63 20.76; H209 4.51 6.30 20.72; H210 3.33 7.61 20.77; H211 4.51 7.53 19.45; N212 4.29 4.56 17.04; C213 3.85 3.41 17.87; C214 5.58 5.00 17.66; H215 3.71 3.75 18.89; H216 4.61 2.63 17.86; H217 2.92 2.99 17.49; H218 5.39 5.33 18.68; H219 6.04 5.81 17.10; H220 6.27 4.16 17.69", "the saddle": "Ga34 4.60 4.25 15.01; Ga44 1.27 7.65 15.19; Ga45 1.03 4.07 14.96; F96 -0.61 7.25 15.22; F171 3.00 8.22 14.54; F172 0.86 9.55 15.39; F173 0.79 8.00 13.22; F175 1.48 5.79 14.53; F181 3.61 1.23 16.62; F182 4.86 8.45 16.63; F183 1.19 4.25 16.85; Ga193 2.83 4.10 17.71; N194 1.57 7.23 17.03; C195 0.36 6.82 17.75; C196 2.13 8.36 17.78; H197 -0.19 6.03 17.24; H198 -0.34 7.66 17.91; H199 0.65 6.45 18.74; H200 2.50 8.00 18.75; H201 1.38 9.14 17.99; H202 2.97 8.81 17.27; N203 2.32 3.85 19.40; C204 0.94 3.55 19.77; C205 3.23 3.78 20.53; H206 0.28 3.60 18.91; H207 0.59 4.28 20.51; H208 0.87 2.55 20.21; H209 3.29 2.77 20.94; H210 2.88 4.45 21.32; H211 4.23 4.10 20.25; N212 4.64 4.26 17.07; C213 5.50 3.19 17.67; C214 5.09 5.56 17.68; H215 5.31 3.09 18.73; H216 6.54 3.49 17.53; H217 5.31 2.23 17.20; H218 5.23 5.42 18.75; H219 4.36 6.35 17.51; H220 6.04 5.85 17.25", "the path's end": "Ga34 4.61 4.19 15.01; Ga44 1.25 7.71 15.17; Ga45 1.04 4.09 15.06; F96 -0.63 7.25 15.23; F171 3.00 8.21 14.52; F172 0.82 9.61 15.32; F173 0.78 8.00 13.22; F175 1.47 5.80 14.59; F181 3.65 1.26 16.57; F182 4.77 8.30 16.71; F183 1.47 4.15 16.90; Ga193 2.91 2.93 17.39; N194 1.58 7.42 16.99; C195 0.51 6.79 17.75; C196 2.04 8.59 17.73; H197 0.05 5.97 17.22; H198 -0.29 7.50 18.02; H199 0.92 6.39 18.69; H200 2.52 8.26 18.66; H201 1.21 9.26 18.01; H202 2.78 9.16 17.17; N203 2.26 2.23 18.91; C204 0.98 2.66 19.45; C205 2.65 0.90 19.36; H206 0.73 3.67 19.14; H207 1.03 2.65 20.55; H208 0.16 1.99 19.15; H209 1.93 0.13 19.05; H210 2.70 0.89 20.45; H211 3.63 0.63 18.97; N212 4.52 3.93 17.03; C213 5.64 3.15 17.65; C214 4.40 5.22 17.79; H215 5.37 2.90 18.69; H216 6.54 3.75 17.65; H217 5.82 2.23 17.11; H218 4.32 4.99 18.85; H219 3.53 5.79 17.46; H220 5.30 5.82 17.63"}, "notes_on_the_results": {"doubts": ["By the surface after the step, Ga45–H197 formed, and C195–H197 parted too. The equation doesn't show that, and the energies include it.", "The highest saddle lies 0.8 eV above the top of the potential's best path. Either the potential is that far off here, or DFT has lost a lower route.", "At the saddle none of the step's own bonds is clearly forming or breaking: each is either well beyond a bond's length or little changed by the unstable mode, in which Ga193 moves most. So it's either a very loose saddle or that of another motion on the way, such as a group's turning. Values that rest on it are this path's, and a better path may lie lower."]}, "run_times": ["search for a molecule's low forms with the learned potential OrbMol-v2, 2 runs (20 to 28 atoms): 96 to 105 s each on 8 vCPUs (AMD EPYC, Intel Xeon).", "search for the step's paths with the learned potential PET-MAD and D3(BJ), 2 runs (220 atoms): 12,475 to 14,563 s each on 16 vCPUs (AMD EPYC, Intel Xeon).", "r²SCAN+rVV10 relaxation, with the learned potential PET-MAD choosing the steps, 15 runs (192 to 220 atoms): 59 to 1,811 s each on 16 vCPUs (AMD EPYC, AMD EPYC 9755, Intel Xeon, Intel Xeon 6975P-C).", "r²SCAN+rVV10 single point, with a search for lower electronic states, 21 runs (192 to 220 atoms): 102 to 1,128 s each on 16 vCPUs (AMD EPYC, AMD EPYC 9755, Intel Xeon, Intel Xeon 6975P-C, Intel Xeon Platinum 8488C).", "r²SCAN+rVV10 relaxation of a molecule in the DFT code, with the learned potential PET-MAD choosing the steps (28 atoms): 31 s on 16 vCPUs (AMD EPYC).", "r²SCAN+rVV10 single point of a molecule in the DFT code, with a search for lower electronic states, 3 runs (20 to 28 atoms): 36 to 55 s each on 16 vCPUs (AMD EPYC, Intel Xeon).", "r²SCAN+rVV10 search for saddles and their ends in the DFT code, with the learned potential PET-MAD choosing the steps, 2 runs (220 atoms): 6,208 to 7,106 s each on 16 vCPUs (AMD EPYC, Intel Xeon).", "r²SCAN+rVV10 relaxation of a molecule in the DFT code, with the learned potential PET-MAD choosing the steps, 3 runs (20 atoms): 36 to 458 s each on 8 vCPUs (AMD EPYC, AMD EPYC 9755, Intel Xeon).", "r²SCAN+rVV10 single point of a molecule in the DFT code, with a search for lower electronic states, 3 runs (20 atoms): 37 to 79 s each on 8 vCPUs (AMD EPYC, AMD EPYC 9755).", "rev-vdW-DF2 single point of a molecule in the DFT code, with a search for lower electronic states, 3 runs (20 to 28 atoms): 24 to 44 s each on 16 vCPUs (AMD EPYC, Intel Xeon).", "RPBE single point of a molecule in the DFT code, with a search for lower electronic states, 3 runs (20 to 28 atoms): 15 to 16 s each on 16 vCPUs (AMD EPYC).", "HSE06-D3(BJ) single point of a molecule in the DFT code, with a search for lower electronic states, 3 runs (20 to 28 atoms): 10 to 15 s each on one H200.", "rev-vdW-DF2 single point of a molecule in the DFT code, with a search for lower electronic states, 2 runs (20 atoms): 51 to 68 s each on 8 vCPUs (AMD EPYC 9755, Intel Xeon).", "RPBE single point of a molecule in the DFT code, with a search for lower electronic states, 2 runs (20 atoms): 40 to 42 s each on 8 vCPUs (AMD EPYC 9755, Intel Xeon).", "HSE06-D3(BJ) single point of a molecule in the DFT code, with a search for lower electronic states, 2 runs (20 atoms): 11 to 12 s each on one H100.", "rev-vdW-DF2 single point, with a search for lower electronic states, 3 runs (192 to 200 atoms): 66 to 189 s each on 16 vCPUs (AMD EPYC, Intel Xeon).", "RPBE single point, with a search for lower electronic states, 3 runs (192 to 200 atoms): 50 to 84 s each on 16 vCPUs (AMD EPYC).", "HSE06-D3(BJ) single point, with a search for lower electronic states, 2 runs (192 atoms): 19 to 21 s each on one H200.", "rev-vdW-DF2 single points on 4 structures in the DFT code, with a search for lower electronic states, 2 runs (220 atoms): 444 to 913 s each on 16 vCPUs (AMD EPYC, AMD EPYC 9755).", "RPBE single points on 4 structures in the DFT code, with a search for lower electronic states, 2 runs (220 atoms): 701 to 878 s each on 16 vCPUs (AMD EPYC 9755, Intel Xeon).", "HSE06-D3(BJ) single points on 4 structures in the DFT code, with a search for lower electronic states, 2 runs (220 atoms): 102 to 114 s each on one H100.", "r²SCAN+rVV10 force constants by finite differences in the DFT code, 11 runs (28 to 220 atoms): 405 to 7,041 s each on 16 vCPUs (AMD EPYC, AMD EPYC 9755, Intel Xeon, Intel Xeon 6975P-C, Intel Xeon Platinum 8488C).", "r²SCAN+rVV10 force constants by finite differences in the DFT code, 2 runs (20 atoms): 240 to 263 s each on 8 vCPUs (AMD EPYC 9755, Intel Xeon).", "search for low forms with the learned potential PET-MAD and D3(BJ), 3 runs (188 to 200 atoms): 2,524 to 4,671 s each on 16 vCPUs (AMD EPYC, Intel Xeon).", "search for low forms with the learned potential PET-MAD and D3(BJ) (192 atoms): 2,441 s on 32 vCPUs (Intel Xeon).", "ωB97M-V single point, with a search for lower electronic states (192 atoms): 58 s on one H200.", "HSE06-D3(BJ) single point, with a search for lower electronic states (200 atoms): 29 s on one H100.", "ωB97M-V single point, with a search for lower electronic states (200 atoms): 73 s on one H100.", "r²SCAN+rVV10 relaxation of a molecule in the DFT code, with the learned potential OrbMol-v2 choosing the steps, 2 runs (20 to 28 atoms): 26 to 39 s each on 16 vCPUs (AMD EPYC).", "ωB97M-V single point of a molecule in the DFT code, with a search for lower electronic states, 2 runs (20 to 28 atoms): 17 to 29 s each on one H200."]}